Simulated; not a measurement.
{"formula": "MgNbCo2", "space_group": "P4/mmm", "property": "magnetic ground state among collinear orders", "method": {"name": "r²SCAN", "program": "dft", "known_error": "On metals of V to Ni other than oxides and halides in our tests, it told rightly whether a magnet has a net moment or is an antiferromagnet in 82 of 96, made strong magnets' net moments 14% too large on average, and gave moments to 13 of 22 that have no magnetic order. Its competing phases and elements may have used any of our builds. Put on one zero, their energies agreed within 0.13 meV per atom in nine of ten, but about one magnetic run in fifty ended in another state."}, "notes": ["The moments are spins alone, and a site's is that within a sphere whose radius is about 0.4 of its atom's shortest bond.", "r²SCAN puts the magnetic metals Cr, Fe and Co too low in energy beside many of their compounds, so one that has been made can seem unstable, most of all where that element is among its competing phases.", "Plain r²SCAN's moments in the antiferromagnetic metals that we tested were about right where the measured ones are large, but 1 to 2 μB too high where those are about 2 μB or less. Plain r²SCAN also gives moments, small or large, to many metals that have no magnetic order."], "caution": "Some of these results are doubtful; see the notes after them.", "structure": {"cell": {"a": 3.063, "c": 6.264}, "sites": [["Mg", "1a", 0, 0, 0], ["Nb", "1b", 0, 0, 0.5], ["Co", "2h", 0.5, 0.5, 0.2787]], "relaxed_in": "r²SCAN", "starting_structure": "a calculated one from the Alexandria database"}, "values": {"magnetic_order": "antiferromagnetic", "kind_of_order_is_decided_in_this_method": true, "net_moment_μB_per_formula_unit": 0.0, "site_moments_μB": {"Mg": [0.05, -0.05], "Co": [1.34, -1.34]}, "list_of_orders": [{"order": "the ground state's order (spins opposed in all of the Co–Co pairs at 2.79 Å, none at 3.05 Å and none at 3.44 Å)", "energy_meV_per_magnetic_atom": -40}, {"order": "spins opposed in none of the Co–Co pairs at 2.79 Å, half at 3.05 Å and none at 3.44 Å", "energy_meV_per_magnetic_atom": -14.6}, {"order": "spins opposed in none of the Co–Co pairs at 2.79 Å, all at 3.05 Å and none at 3.44 Å", "energy_meV_per_magnetic_atom": -11.0}, {"order": "parallel spins", "energy_meV_per_magnetic_atom": 0}]}, "ground_state": {"method": "r²SCAN", "program": "dft", "energy_above_hull_meV_per_atom": 32}, "notes_on_the_results": {"notes": ["By their coarse meshes of k-points, the list's energies can be several meV off.", "Another structure of this formula, one built by analogy with a form of NbCo₂Zn, in space group Fm-3m, lies 20 meV per atom below the crystal.", "Spins are opposed in all of the Co–Co pairs at 2.77 Å and in none at 3.06 Å. The spins form (001) layers 2.8 to 3.5 Å apart, two up and two down.", "This is the lowest state found from 13 collinear starts. The list's distances and energies, per Co, are from rougher runs with fewer k-points, on the structure relaxed from parallel spins. With the two compared states relaxed and with the full k-points, this state lies 42 meV per Co below parallel spins. The list leaves out further states, from +12.4 up."]}}